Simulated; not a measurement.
{"fragment": "CH2CH2I", "formula": "C2H4I", "covered_by": "Cl*, 8 in the cell, or 7.8 a nm²", "face": "Ir(111)", "about": "Part of a network of reactions for the thermal atomic layer deposition of Ir on itself. The slab was cut from the crystal at rev-vdW-DF2's lattice (a = 3.859 Å), and is 11.1 Å thick, with its lowest 67% of atoms held. In rev-vdW-DF2's tests of this slab with Cl, CO and an adatom, a finer k-mesh than the energies' moved an energy of adsorption by up to 0.02 eV (1.0%), a wider cell (where the site was the same) by 0.05 eV (2.3%), and more held layers by 0.06 eV (2.9%), where the percentages are of those energies' mean size.", "method": "Plane-wave PAW DFT in our DFT code. rev-vdW-DF2 made the structures and vibrations, from starts that learned potentials proposed, and r²SCAN+rVV10, optB88-vdW and RPBE are single points on those structures. optB88-vdW is close kin to rev-vdW-DF2, so their agreement shows little. RPBE has no dispersion, so it binds large fragments too weakly, to the slab and to each other. A star marks what is adsorbed. Energies are electronic, with no zero-point energy unless they say so. PET-MAD ran with D3 dispersion. The slab is Ir96, with its lowest 64 atoms held, in a cell of 1.03 nm² by 30 Å, with a dipole correction. Its k-mesh is 2×2 shifted for structures and 3×3 shifted for energies, which are extrapolated from a Gaussian smearing of 0.2 eV. Each energy had a search for lower electronic states. rev-vdW-DF2's also tested for a magnet, and the other methods have spin only where it found one. In a bond or a structure the slab's atoms are marked (s) and the layer's (l), and z is from the slab's highest atom under the layer alone. Atoms count as bonded within 1.22 times the sum of their covalent radii plus 0.1 Å, and hollows of different stacking aren't told apart. Wavenumbers are with the slab held still, so by the reduced mass the stretch of a bond to one of its atoms is too low, by up to about half where that atom is much the lighter. The layer is held still too, so the stretch of a heavy atom's bond to one of its light atoms can be several times too low. The layer's copies are spectators, and whatever the equation names is added to them. Every structure has that same count, which stay whole on the slab but are arranged anew, and its energy is taken against the layer alone, as its own search arranged it, which needn't be the lowest way. What is added can squeeze the spectators into the rest of a small cell, which can cost more than on a wide face at this coverage. Only a metal atom that is added, bare or in a complex, may bond to spectators, and not if one of its ligands is their like. Any other bond to one counts as another species, and so as another step. Whether such a layer would form, or last at a process's temperature, isn't tested here.", "the_layer_alone_in_rev-vdW-DF2": {"copies_by_their_bonds": {"Cl to 1 Ir": 4, "Cl to 3 Ir": 4}}, "known_errors": ["Against 9 binding energies of H, O and small molecules on Ru, Rh and Ir, derived from measurements, the mean absolute error was 0.33 eV (29% of the mean size) in rev-vdW-DF2, 0.49 (43%) in r²SCAN+rVV10, 0.33 (29%) in optB88-vdW and 0.29 (25%) in RPBE. In rev-vdW-DF2, all of them were too strong. RPBE's error is mostly that of NH₃ and two alkanes, which it binds too weakly or not at all. In rev-vdW-DF2, 7 differences between them of over 0.2 eV (0.61 on average) were 25% off, and 100% had the right sign. So rev-vdW-DF2 missed our pass mark (0.2 eV and 25%, with differences under 50% off and 85% right in sign). Trends between faces are barely tested. No measured case had a halogen, a precursor or a large ligand, or was on Mo or a compound.", "That check is of clean faces. Among spectators only two values were checked, water's binding among O on Ru and CO's barrier to burning among O on Rh (with 0.44 of a layer, against the measured 0.5), and the mean absolute error was 0.18 eV (20% of the mean size) in rev-vdW-DF2, 0.33 (37%) in r²SCAN+rVV10, 0.18 (21%) in optB88-vdW and 0.27 (30%) in RPBE. These are too few for a pass.", "A lower arrangement may exist. A fragment that is no step's reactant has seldom had such a start.", "Of 161 random states and tops on covered faces, a search twice as long from another seed found one lower by over 0.1 eV for 29 (18%), by 1.12 eV at most, and only a higher one for 25. It found one for 1 of the 2 that had none.", "In 14 random cases with no spin in the narrower cells, VASP's r²SCAN+rVV10 gave the saddles' heights over their two ends within 0.008 eV of this program's on average (1.0% of their mean size), and 0.04 eV at worst."], "search": "The learned potential PET-MAD relaxed 72 starts, and then 32 changes to the lowest. Some were set aside, as it bonded to a spectator (22 starts); it broke up (4 starts). Another learned potential relaxed the lowest again. DFT relaxed 5 of the proposed structures.", "reaction": "2 CH4(g) + HI(g) → CH2CH2I* + 2.5 H2(g)", "its_energy_eV": {"covered": {"rev-vdW-DF2": 1.94, "r²SCAN+rVV10": 2.1, "optB88-vdW": 1.86, "RPBE": 3.49, "range": "1.63 eV, 69% of their mean size (0.24 eV without RPBE)", "signs": "agree"}, "clean": {"rev-vdW-DF2": 0.41, "r²SCAN+rVV10": 0.33, "optB88-vdW": 0.4, "RPBE": 1.79}}, "rise_from_the_clean_face_eV": {"rev-vdW-DF2": 1.52, "r²SCAN+rVV10": 1.77, "optB88-vdW": 1.46, "RPBE": 1.7, "range": "0.31 eV, 19% of their mean size (0.31 eV without RPBE)", "signs": "agree"}, "in_rev-vdW-DF2": {"bonded": "C to 1 Ir", "bonded_on_the_clean_face": "C to 1 Ir; I to 1 Ir", "bonds_to_the_slab_Å": {"C1–Ir(s)": [2.16]}, "own_bonds_Å": {"C1–H2": 1.1, "C1–H3": 1.1, "C1–C4": 1.5, "C4–H5": 1.09, "C4–H6": 1.09, "C4–I7": 2.2}, "bader_charge_e": -0.03, "bader_charges_e": {"C1": -0.1, "H2": 0.04, "H3": 0.03, "C4": -0.12, "H5": 0.06, "H6": 0.05, "I7": 0.0}, "work_function_eV": {"the_layer_alone": 6.01, "with_it": 6.11}, "wavenumbers_cm-1": "12 26 87 158 184 196 455 532 653 798 1007 1028 1099 1144 1222 1389 1400 2972 3032 3050 3124", "to_the_nearest_spectators_Å": ["H5–Cl(l) 2.51", "H6–Cl(l) 2.56", "H3–Cl(l) 2.63"], "structure_Å": "C1 0.00 0.00 2.23; H2 0.68 0.81 2.52; H3 -1.03 0.33 2.40; C4 0.29 -1.26 2.98; H5 1.34 -1.54 3.00; H6 -0.35 -2.11 2.73; I7 -0.18 -0.87 5.09; Ir(s) 0.20 -0.15 0.08; Cl(l) 3.35 -0.22 2.31; Cl(l) -2.50 -3.16 1.84; Cl(l) -2.45 2.51 1.97"}, "run_times": ["a search for a fragment's layers with the learned potential PET-MAD (112 atoms): 2,053 s on 16 vCPUs (AMD EPYC).", "anneals by molecular dynamics, and relaxations with a learned potential, and not DFT (104 atoms): 101 s on one shared H100.", "relaxations with a learned potential, and not DFT, 2 runs (104 to 111 atoms): 1 to 2 s each on one shared H100.", "rev-vdW-DF2 relaxation of a slab in our DFT code, 10 runs (104 to 111 atoms): 65 to 447 s each on 16 vCPUs (AMD EPYC, Intel Xeon).", "rev-vdW-DF2 single point on a slab in our DFT code, with a search for lower electronic states, 5 runs (104 to 111 atoms): 75 to 1,986 s each on 16 vCPUs (AMD EPYC, Intel Xeon).", "a search for a fragment's poses with the learned potential PET-MAD (103 atoms): 486 s on 16 vCPUs (AMD EPYC).", "a search for a fragment's poses among spectators with the learned potential PET-MAD (111 atoms): 603 s on 16 vCPUs (Intel Xeon).", "r²SCAN+rVV10 single point on a slab in our DFT code, with a search for lower electronic states, 2 runs (104 to 111 atoms): 359 to 542 s each on 16 vCPUs (AMD EPYC, Intel Xeon).", "optB88-vdW single point on a slab in our DFT code, with a search for lower electronic states, 2 runs (104 to 111 atoms): 101 to 240 s each on 16 vCPUs (AMD EPYC, Intel Xeon).", "RPBE single point on a slab in our DFT code, with a search for lower electronic states, 2 runs (104 to 111 atoms): 64 to 94 s each on 16 vCPUs (AMD EPYC, Intel Xeon).", "rev-vdW-DF2 force constants of an adsorbate by finite differences in our DFT code, 2 runs (111 atoms): 415 to 1,901 s each on 16 vCPUs (AMD EPYC, Intel Xeon)."]}